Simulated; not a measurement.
{"formula": "NbO2", "space_group": "I4_1/a", "property": "relaxed structure and ground state", "method": {"name": "revPBE", "program": "dft", "in_general": "The crystal is relaxed with density functional theory in a plane-wave PAW code, using revPBE, a GGA functional, with spin. DFT starts from a learned potential's guess (PET-MAD or PET-OMat) where that lies near the starting structure, and from the starting structure too where the guess goes far. A few collinear magnetic orders are tried wherever a moment survives, and the relaxation keeps the starting symmetry unless such an order lowers it. All this is at 0 K, for perfectly ordered crystals, without zero-point energy, spin–orbit coupling, a Hubbard U or long-range dispersion forces."}, "values": {"volume_Å3_per_atom": 12.15, "density_g_per_cm3": 5.69, "formation_energy_eV_per_atom": -2.37, "band_gap_eV": 0.49, "least_direct_gap_eV": 0.63, "magnetic_order": "none"}, "structure": {"origin_choice": 2, "cell": {"a": 13.865, "c": 6.066}, "sites": [["Nb", "16f", 0.1135, 0.1243, 0.4738], ["Nb", "16f", 0.125, 0.3843, 0.2187], ["O", "16f", 0.0134, 0.374, -0.0126], ["O", "16f", 0.0254, 0.3759, 0.5041], ["O", "16f", 0.1249, 0.0226, 0.7486], ["O", "16f", 0.1252, 0.0138, 0.258]], "relaxed_in": "revPBE", "starting_structure": "a measured one from the Crystallography Open Database", "before_relaxation": {"space_group": "I4_1/a", "origin_choice": 2, "cell": {"a": 13.7, "c": 5.987}, "sites": [["Nb", "16f", 0.118, 0.125, 0.483], ["Nb", "16f", 0.125, 0.383, 0.234], ["O", "16f", 0.014, 0.37, 0.001], ["O", "16f", 0.029, 0.375, 0.501], ["O", "16f", 0.124, 0.03, 0.743], ["O", "16f", 0.132, 0.016, 0.253]]}}, "measured": ["Measured at an unlisted temperature: a = 13.700 Å and c = 5.987 Å (Arkiv foer Kemi 19, 435, 1962; COD 1538349). The relaxed volume is 3.8% larger. In the measured cell, the relaxed fractional coordinates put every atom within 0.11 Å of its measured place."], "notes_on_the_results": {"notes": ["Relaxed NbO₂: space group I4_1/a, 48 atoms in the primitive cell, 12.15 Å³ per atom, 5.69 g/cm³", "Neighbours: Nb1 has 6 O at 1.93 to 2.19 Å and 1 Nb at 2.70 Å [NbO₆ octahedron, uneven bonds, angles 80 to 100°]. Nb2 has 6 O at 1.93 to 2.23 Å and 1 Nb at 2.70 Å [NbO₆ octahedron, uneven bonds, angles 78 to 98°]. O1 has 3 Nb (1 at 2.02, 1 at 2.07 and 1 at 2.09 Å). O2 has 3 Nb (1 at 1.93, 1 at 2.17 and 1 at 2.22 Å). O3 has 3 Nb (1 at 1.93, 1 at 2.19 and 1 at 2.23 Å). O4 has 3 Nb (1 at 2.02, 1 at 2.07 and 1 at 2.09 Å).", "Formation energy: −2.370 eV per atom, from bcc Nb (space group Im-3m) and O₂ molecules.", "Magnetism: no moments. No lower state came from starting with parallel or opposed spins.", "Band gap (revPBE): 0.49 eV, indirect, from a point near k = (0, 0, 0.5) to Γ. The least direct gap is 0.63 eV, at a point near k = (0, 0, 0.11). Here k is in the reciprocal axes of the conventional cell."]}, "run_times": {"this_calculation": ["The learned potential PET-MAD, first guess at the structure, which DFT may not use (48 atoms): 16 s on 4 vCPUs (Intel Xeon).", "revPBE single point, 2 runs (48 atoms, 24 k-points): 10 s (light settings) and 49 s (spin-polarised) on 4 vCPUs (AMD EPYC).", "revPBE single point, 3 runs (48 atoms): from 7 s (81 k-points) to 24 s (24 k-points, spin-polarised, light settings) on 16 vCPUs (AMD EPYC), summing to 40 s.", "revPBE relaxation (48 atoms, 45 k-points, 10 steps): 2.4 min on 16 vCPUs (Intel Xeon).", "revPBE single point with band energies, 2 runs (48 atoms, 45 k-points): 17 s (bands at 35 k-points) and 23 s (bands at 23 k-points) on 16 vCPUs.", "Together these used 65 vCPU-minutes."]}}